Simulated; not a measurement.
{"formula": "La2Mg2In", "space_group": "C2/m", "property": "relaxed structure and formation energy", "method": {"name": "r²SCAN", "program": "dft", "known_error": "On alloys and other crystals with few anions or none in our tests, it missed measured formation enthalpies by 0.05 eV per atom and volumes by 1.5% on average. Its competing phases and elements may have used any of our builds. Put on one zero, their energies agreed within 0.13 meV per atom in nine of ten, but about one magnetic run in fifty ended in another state."}, "notes": ["A learned potential took the relaxation's first steps, and DFT finished it. No distortion of lower symmetry was looked for, except any that an order of spins or orbitals brings, so the crystal may be unstable against one.", "The hull is built from a list of measured and predicted phases of these elements, in the same method. Most of those were relaxed by a learned potential and then loosely by DFT, which in a few left the potential's cell as it was.", "The states at the Fermi level are averaged over about 0.1 eV.", "A label such as La1 counts that element's sites, in the structure's order.", "The formation energy is relative to double hcp La, hcp Mg and tetragonal In.", "Our list of phases has no other structure of this formula, so none was compared."], "structure": {"cell": {"a": 11.55, "b": 5.216, "c": 9.917, "beta": 105.85}, "sites": [["La", "4i", 0.0477, 0, 0.3636], ["La", "4i", 0.1795, 0, 0.0555], ["Mg", "4i", 0.3599, 0, 0.4118], ["Mg", "4i", 0.494, 0, 0.1436], ["In", "4i", 0.2563, 0, 0.7006]], "relaxed_in": "r²SCAN", "before_relaxation": {"source": "a calculated one from the Alexandria database", "space_group": "C2/m", "cell": {"a": 11.567, "b": 5.258, "c": 9.904, "beta": 106.5}, "sites": [["La", "4i", 0.0506, 0, 0.357], ["La", "4i", 0.1749, 0, 0.0601], ["Mg", "4i", 0.363, 0, 0.4143], ["Mg", "4i", 0.489, 0, 0.1428], ["In", "4i", 0.2551, 0, 0.7015]]}}, "values": {"formation_energy_eV_per_atom": -0.3, "energy_above_hull_meV_per_atom": 78, "cohesive_energy_eV_per_atom": 3.04, "band_gap_eV": 0.0, "states_at_fermi_level_per_eV_per_atom": 0.77, "unenhanced_sommerfeld_coefficient_mJ_per_K2_per_mol_of_atoms": 1.82, "density_g_per_cm3": 5.1, "volume_Å3_per_atom": 28.74, "magnetic_order": "none", "dimensions_of_bonding": 3, "is_polar": false, "nearest_neighbours_Å": {"Mg–In": 2.88, "La–La": 3.19}, "neighbours": {"La1": "2 La at 3.19 and 3.77 Å, 7 Mg (2 at 3.35, 2 at 3.41 and 3 at 3.51 Å) and 4 In (1 at 3.39, 1 at 3.55 and 2 at 3.62 Å)", "La2": "4 La (2 at 3.41, 1 at 3.77 and 1 at 3.99 Å), 6 Mg at 3.50 to 3.63 Å and 3 In (2 at 3.50 and 1 at 3.86 Å)", "Mg1": "3 In (2 at 3.00 and 1 at 3.39 Å), 2 Mg at 3.23 and 3.42 Å and 6 La (2 at 3.41, 3 at 3.51 and 1 at 3.58 Å)", "Mg2": "1 In at 2.88 Å, 2 Mg at 2.89 and 3.42 Å and 7 La at 3.35 to 3.63 Å", "In": "4 Mg (1 at 2.88, 2 at 3.00 and 1 at 3.39 Å) and 7 La at 3.39 to 3.86 Å"}, "lowest_mixture_of_other_formulas": [{"formula": "LaMgIn", "space_group": "P-62m", "share_of_atoms": 0.48, "formation_energy_eV_per_atom": -0.542, "structure_is_by_analogy": true}, {"formula": "LaMg2", "space_group": "Fd-3m", "share_of_atoms": 0.36, "formation_energy_eV_per_atom": -0.15, "structure_is_from": "the Materials Project"}, {"formula": "La3In", "space_group": "P6_3/mmc", "share_of_atoms": 0.16, "formation_energy_eV_per_atom": -0.392, "structure_is_by_analogy": true}], "energy_above_that_mixture_meV_per_atom": 78}, "notes_on_the_results": {"notes": ["The La₃In in the mixture lies 6 meV per atom below a measured form, which is in space group Pm-3m (COD 1538828).", "No lower state came from starting with parallel or opposed spins. The first, coarse run had moments, which died in the relaxation."]}, "run_times": {"relaxation_and_ground_state": ["The learned potential PET-MAD, first guess at the structure, which DFT may not use (10 atoms): 9 s on 4 vCPUs (AMD EPYC).", "r²SCAN single point, 3 runs (10 atoms): from 21 s (120 k-points, light settings) to 41 s (36 k-points, spin-polarised) on 4 vCPUs (Intel Xeon), summing to 84 s.", "r²SCAN single point, 9 runs: from 8 s (10 atoms, 120 k-points, spin-polarised, light settings) to 30 s (20 atoms, 60 k-points, spin-polarised, light settings) on 16 vCPUs, summing to 2.9 min.", "r²SCAN relaxation, 2 runs (10 atoms, 144 k-points, spin-polarised, 10 steps): 63 s to 2.4 min each on 16 vCPUs (Intel Xeon).", "r²SCAN single point with band energies (10 atoms, 180 k-points, bands at 229 k-points): 27 s on 16 vCPUs (Intel Xeon).", "Together these used 1.9 vCPU-hours."]}}